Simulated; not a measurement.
{"material": "amorphous Ta₀.₉Be₀.₁O₂.₃₅ on GaN", "family": "amorphous insulators on GaN and silicon carbide", "design": {"channel": "GaN", "host": "Ta", "guest": "Be", "share": 0.1, "nitrogen": 0}, "what": "one periodic stack of amorphous Ta₀.₉Be₀.₁O₂.₃₅ and GaN(0001), with two interfaces", "formula": "Be3Ga120Ta28H18N120O82", "method": "Quenched from the melt with the learned potential PET-MAD, and partly relaxed in r²SCAN with the channel's inner planes held. The barriers use this stack's line-up, HSE06 edges for the channel, and dielectric-dependent PBE0 edges for the vibrating glass. The channel is two mirrored halves, whose backs are capped with hydrogen and face each other across a gap.", "check_against_measurements": {"summary": "Barriers for holes were compared with 18 photoemission values from three groups, mostly of simple oxides on GaN. A change of insulator within one group's values was 0.63 eV off, against 1.03 eV for predicting no change, but among the metal oxides alone it was hardly better than predicting no change. Barriers for electrons failed the same check (1.6 eV off, no better than no change), and oxynitrides, the interface's own dipole and the other properties are unchecked.", "properties": {"barrier for holes": {"bar": "missed, with an error in a change of 0.63 eV, where 0.5 was allowed and predicting no change gives 1.03", "least_change_taken_as_resolved": "0.65 eV"}}, "failed": {"barrier for electrons": "an error in a change of 1.63 eV, against a bar of 0.50 and 1.60 for predicting no change"}}, "known_limit": "Against 12 measured cases on GaN and SiC, ten of this method's conduction edges were within about 0.8 eV, as often high as low. MgO's was about 3 eV too low, and that of an oxide of Al and Ti 1.5 eV too high. So a change in the barrier for electrons between insulators was no better than predicting none.", "caveats": ["By our own rule, a cell is partly crystallised if its cations' strongest Bragg peak is over half a perfect crystal's. Glassy ones have 0.15 to 0.4 of it, and some lie between.", "The hybrid's gaps of these glasses can miss those of real films by about 2 eV either way. Silica's is 9.9 eV against a measured 8.9 (Afanas'ev and Stesmans, 2000), and MgO's barriers on GaN are 2.3 eV for holes and 0.1 for electrons, against a measured 1.2 and 2.8 (Supardan and colleagues, 2019)."], "against_photoemission": "This very pair wasn't compared. In the check's Ta₂O₅ on GaN, the insulator's conduction edge over the channel's valence edge is 0.78 eV above one group's measured value, and the barrier for holes is 0.44 eV above one group's measured value. This design may miss by another amount.", "quench_ps": 13.8, "partly_crystallised": false, "strongest_bragg_peak_of_the_cations": 0.265, "barriers_ev": {"electrons": 0.84, "holes": 1.471}, "r2scan_gap_at_one_k_point_ev": 2.331, "largest_force_left_ev_angstrom": 0.253, "structure_from_learned_potential": {"lattice_angstrom": [[9.567, 5.524, 0.0], [-9.567, 5.524, 0.0], [0.0, 0.0, 46.834]], "sites_fractional": [["Ga", 0.9988, 0.5052, 0.5984], ["Ga", 0.163, 0.8348, 0.5964], ["Ga", 0.9965, 0.0012, 0.6015], ["Ga", 0.1592, 0.3366, 0.6006], ["Ga", 0.33, 0.6684, 0.5999], ["Ga", 0.3323, 0.1688, 0.5924], ["Ga", 0.4955, 0.5028, 0.5991], ["Ga", 0.6592, 0.8319, 0.6003], ["Ga", 0.501, 0.0022, 0.597], ["Ga", 0.6712, 0.3359, 0.601], ["Ga", 0.8315, 0.6676, 0.6005], ["Ga", 0.8273, 0.17, 0.5982], ["N", 0.1677, 0.6699, 0.5839], ["N", 0.3331, 0.0031, 0.5844], ["N", 0.1639, 0.1688, 0.5863], ["N", 0.3265, 0.4993, 0.5858], ["N", 0.4955, 0.8314, 0.5847], ["N", 0.5013, 0.3369, 0.5867], ["N", 0.6646, 0.668, 0.5862], ["N", 0.8288, 0.9999, 0.5868], ["N", 0.6643, 0.1701, 0.5838], ["N", 0.8323, 0.5053, 0.5851], ["N", 0.9953, 0.8371, 0.5858], ["N", 0.995, 0.3356, 0.5849], ["Ga", 0.1673, 0.6663, 0.5432], ["Ga", 0.3337, 0.9991, 0.5425], ["Ga", 0.1641, 0.1668, 0.5436], ["Ga", 0.3318, 0.5, 0.5442], ["Ga", 0.4994, 0.8322, 0.5436], ["Ga", 0.5028, 0.3357, 0.5436], ["Ga", 0.6672, 0.6675, 0.5443], ["Ga", 0.8322, 0.9995, 0.5446], ["Ga", 0.6671, 0.1678, 0.5432], ["Ga", 0.8336, 0.5011, 0.544], ["Ga", 0.9983, 0.8336, 0.5441], ["Ga", 0.9993, 0.334, 0.5437], ["N", 0.0, 0.5, 0.53], ["N", 0.1667, 0.8333, 0.53], ["N", 0.0, 0.0, 0.53], ["N", 0.1667, 0.3333, 0.53], ["N", 0.3333, 0.6667, 0.53], ["N", 0.3333, 0.1667, 0.53], ["N", 0.5, 0.5, 0.53], ["N", 0.6667, 0.8333, 0.53], ["N", 0.5, 0.0, 0.53], ["N", 0.6667, 0.3333, 0.53], ["N", 0.8333, 0.6667, 0.53], ["N", 0.8333, 0.1667, 0.53], ["Ga", 0.0, 0.5, 0.4882], ["Ga", 0.1667, 0.8333, 0.4882], ["Ga", 0.0, 0.0, 0.4882], ["Ga", 0.1667, 0.3333, 0.4882], ["Ga", 0.3333, 0.6667, 0.4882], ["Ga", 0.3333, 0.1667, 0.4882], ["Ga", 0.5, 0.5, 0.4882], ["Ga", 0.6667, 0.8333, 0.4882], ["Ga", 0.5, 0.0, 0.4882], ["Ga", 0.6667, 0.3333, 0.4882], ["Ga", 0.8333, 0.6667, 0.4882], ["Ga", 0.8333, 0.1667, 0.4882], ["N", 0.1667, 0.6667, 0.4745], ["N", 0.3333, 1.0, 0.4745], ["N", 0.1667, 0.1667, 0.4745], ["N", 0.3333, 0.5, 0.4745], ["N", 0.5, 0.8333, 0.4745], ["N", 0.5, 0.3333, 0.4745], ["N", 0.6667, 0.6667, 0.4745], ["N", 0.8333, 1.0, 0.4745], ["N", 0.6667, 0.1667, 0.4745], ["N", 0.8333, 0.5, 0.4745], ["N", 0.0, 0.8333, 0.4745], ["N", 1.0, 0.3333, 0.4745], ["Ga", 0.1667, 0.6667, 0.4327], ["Ga", 0.3333, 1.0, 0.4327], ["Ga", 0.1667, 0.1667, 0.4327], ["Ga", 0.3333, 0.5, 0.4327], ["Ga", 0.5, 0.8333, 0.4327], ["Ga", 0.5, 0.3333, 0.4327], ["Ga", 0.6667, 0.6667, 0.4327], ["Ga", 0.8333, 1.0, 0.4327], ["Ga", 0.6667, 0.1667, 0.4327], ["Ga", 0.8333, 0.5, 0.4327], ["Ga", 0.0, 0.8333, 0.4327], ["Ga", 1.0, 0.3333, 0.4327], ["N", 0.0, 0.5, 0.4191], ["N", 0.1667, 0.8333, 0.4191], ["N", 0.0, 0.0, 0.4191], ["N", 0.1667, 0.3333, 0.4191], ["N", 0.3333, 0.6667, 0.4191], ["N", 0.3333, 0.1667, 0.4191], ["N", 0.5, 0.5, 0.4191], ["N", 0.6667, 0.8333, 0.4191], ["N", 0.5, 0.0, 0.4191], ["N", 0.6667, 0.3333, 0.4191], ["N", 0.8333, 0.6667, 0.4191], ["N", 0.8333, 0.1667, 0.4191], ["Ga", 0.0, 0.5, 0.3773], ["Ga", 0.1667, 0.8333, 0.3773], ["Ga", 0.0, 0.0, 0.3773], ["Ga", 0.1667, 0.3333, 0.3773], ["Ga", 0.3333, 0.6667, 0.3773], ["Ga", 0.3333, 0.1667, 0.3773], ["Ga", 0.5, 0.5, 0.3773], ["Ga", 0.6667, 0.8333, 0.3773], ["Ga", 0.5, 0.0, 0.3773], ["Ga", 0.6667, 0.3333, 0.3773], ["Ga", 0.8333, 0.6667, 0.3773], ["Ga", 0.8333, 0.1667, 0.3773], ["N", 0.1667, 0.6667, 0.3636], ["N", 0.3333, 1.0, 0.3636], ["N", 0.1667, 0.1667, 0.3636], ["N", 0.3333, 0.5, 0.3636], ["N", 0.5, 0.8333, 0.3636], ["N", 0.5, 0.3333, 0.3636], ["N", 0.6667, 0.6667, 0.3636], ["N", 0.8333, 1.0, 0.3636], ["N", 0.6667, 0.1667, 0.3636], ["N", 0.8333, 0.5, 0.3636], ["N", 0.0, 0.8333, 0.3636], ["N", 1.0, 0.3333, 0.3636], ["H", 0.3333, 1.0, 0.3418], ["H", 0.1667, 0.1667, 0.3418], ["H", 0.3333, 0.5, 0.3418], ["H", 0.5, 0.8333, 0.3418], ["H", 0.6667, 0.6667, 0.3418], ["H", 0.6667, 0.1667, 0.3418], ["H", 0.8333, 0.5, 0.3418], ["H", 0.0, 0.8333, 0.3418], ["H", 1.0, 0.3333, 0.3418], ["Ga", 0.0047, 0.5036, 0.0004], ["Ga", 0.1696, 0.8418, 0.0032], ["Ga", 0.0038, 0.0103, 0.9985], ["Ga", 0.1689, 0.3374, 0.0031], ["Ga", 0.3357, 0.666, 0.0014], ["Ga", 0.3347, 0.1691, 0.0002], ["Ga", 0.4983, 0.498, 0.9991], ["Ga", 0.6705, 0.8377, 0.9984], ["Ga", 0.4968, 0.9952, 0.9989], ["Ga", 0.6669, 0.3318, 0.0008], ["Ga", 0.8382, 0.6701, 0.9985], ["Ga", 0.8349, 0.1719, 0.0012], ["N", 0.1716, 0.6721, 0.0145], ["N", 0.3387, 0.006, 0.0144], ["N", 0.1699, 0.17, 0.0143], ["N", 0.3377, 0.502, 0.015], ["N", 0.5041, 0.833, 0.0136], ["N", 0.5018, 0.3361, 0.0142], ["N", 0.6679, 0.6676, 0.011], ["N", 0.8341, 0.0029, 0.0132], ["N", 0.6633, 0.1626, 0.0133], ["N", 0.8349, 0.5011, 0.0131], ["N", 0.9984, 0.8406, 0.0139], ["N", 0.0017, 0.3383, 0.0152], ["Ga", 0.1674, 0.667, 0.0558], ["Ga", 0.3351, 0.0015, 0.0557], ["Ga", 0.1669, 0.1662, 0.0556], ["Ga", 0.3346, 0.5005, 0.056], ["Ga", 0.5012, 0.8337, 0.0551], ["Ga", 0.5, 0.3339, 0.0554], ["Ga", 0.6668, 0.6668, 0.0542], ["Ga", 0.8336, 1.0, 0.0549], ["Ga", 0.6657, 0.1656, 0.0551], ["Ga", 0.8336, 0.5004, 0.055], ["Ga", 0.9989, 0.8346, 0.0553], ["Ga", 0.0, 0.3342, 0.0561], ["N", 0.0, 0.5, 0.0691], ["N", 0.1667, 0.8333, 0.0691], ["N", 0.0, 0.0, 0.0691], ["N", 0.1667, 0.3333, 0.0691], ["N", 0.3333, 0.6667, 0.0691], ["N", 0.3333, 0.1667, 0.0691], ["N", 0.5, 0.5, 0.0691], ["N", 0.6667, 0.8333, 0.0691], ["N", 0.5, 0.0, 0.0691], ["N", 0.6667, 0.3333, 0.0691], ["N", 0.8333, 0.6667, 0.0691], ["N", 0.8333, 0.1667, 0.0691], ["Ga", 0.0, 0.5, 0.1109], ["Ga", 0.1667, 0.8333, 0.1109], ["Ga", 0.0, 0.0, 0.1109], ["Ga", 0.1667, 0.3333, 0.1109], ["Ga", 0.3333, 0.6667, 0.1109], ["Ga", 0.3333, 0.1667, 0.1109], ["Ga", 0.5, 0.5, 0.1109], ["Ga", 0.6667, 0.8333, 0.1109], ["Ga", 0.5, 0.0, 0.1109], ["Ga", 0.6667, 0.3333, 0.1109], ["Ga", 0.8333, 0.6667, 0.1109], ["Ga", 0.8333, 0.1667, 0.1109], ["N", 0.1667, 0.6667, 0.1246], ["N", 0.3333, 1.0, 0.1246], ["N", 0.1667, 0.1667, 0.1246], ["N", 0.3333, 0.5, 0.1246], ["N", 0.5, 0.8333, 0.1246], ["N", 0.5, 0.3333, 0.1246], ["N", 0.6667, 0.6667, 0.1246], ["N", 0.8333, 1.0, 0.1246], ["N", 0.6667, 0.1667, 0.1246], ["N", 0.8333, 0.5, 0.1246], ["N", 0.0, 0.8333, 0.1246], ["N", 1.0, 0.3333, 0.1246], ["Ga", 0.1667, 0.6667, 0.1664], ["Ga", 0.3333, 1.0, 0.1664], ["Ga", 0.1667, 0.1667, 0.1664], ["Ga", 0.3333, 0.5, 0.1664], ["Ga", 0.5, 0.8333, 0.1664], ["Ga", 0.5, 0.3333, 0.1664], ["Ga", 0.6667, 0.6667, 0.1664], ["Ga", 0.8333, 1.0, 0.1664], ["Ga", 0.6667, 0.1667, 0.1664], ["Ga", 0.8333, 0.5, 0.1664], ["Ga", 0.0, 0.8333, 0.1664], ["Ga", 1.0, 0.3333, 0.1664], ["N", 0.0, 0.5, 0.18], ["N", 0.1667, 0.8333, 0.18], ["N", 0.0, 0.0, 0.18], ["N", 0.1667, 0.3333, 0.18], ["N", 0.3333, 0.6667, 0.18], ["N", 0.3333, 0.1667, 0.18], ["N", 0.5, 0.5, 0.18], ["N", 0.6667, 0.8333, 0.18], ["N", 0.5, 0.0, 0.18], ["N", 0.6667, 0.3333, 0.18], ["N", 0.8333, 0.6667, 0.18], ["N", 0.8333, 0.1667, 0.18], ["Ga", 0.0, 0.5, 0.2218], ["Ga", 0.1667, 0.8333, 0.2218], ["Ga", 0.0, 0.0, 0.2218], ["Ga", 0.1667, 0.3333, 0.2218], ["Ga", 0.3333, 0.6667, 0.2218], ["Ga", 0.3333, 0.1667, 0.2218], ["Ga", 0.5, 0.5, 0.2218], ["Ga", 0.6667, 0.8333, 0.2218], ["Ga", 0.5, 0.0, 0.2218], ["Ga", 0.6667, 0.3333, 0.2218], ["Ga", 0.8333, 0.6667, 0.2218], ["Ga", 0.8333, 0.1667, 0.2218], ["N", 0.1667, 0.6667, 0.2355], ["N", 0.3333, 1.0, 0.2355], ["N", 0.1667, 0.1667, 0.2355], ["N", 0.3333, 0.5, 0.2355], ["N", 0.5, 0.8333, 0.2355], ["N", 0.5, 0.3333, 0.2355], ["N", 0.6667, 0.6667, 0.2355], ["N", 0.8333, 1.0, 0.2355], ["N", 0.6667, 0.1667, 0.2355], ["N", 0.8333, 0.5, 0.2355], ["N", 0.0, 0.8333, 0.2355], ["N", 1.0, 0.3333, 0.2355], ["H", 0.3333, 1.0, 0.2573], ["H", 0.1667, 0.1667, 0.2573], ["H", 0.3333, 0.5, 0.2573], ["H", 0.5, 0.8333, 0.2573], ["H", 0.6667, 0.6667, 0.2573], ["H", 0.6667, 0.1667, 0.2573], ["H", 0.8333, 0.5, 0.2573], ["H", 0.0, 0.8333, 0.2573], ["H", 1.0, 0.3333, 0.2573], ["O", 0.809, 0.4568, 0.8723], ["O", 0.0898, 0.5016, 0.8568], ["O", 0.0078, 0.6734, 0.6826], ["O", 0.2289, 0.7624, 0.921], ["O", 0.4744, 0.5195, 0.6373], ["O", 0.7446, 0.7434, 0.9079], ["O", 0.3455, 0.1845, 0.9611], ["Ta", 0.173, 0.7013, 0.6573], ["O", 0.3376, 0.0144, 0.7336], ["O", 0.3472, 0.0875, 0.8549], ["O", 0.9434, 0.1023, 0.8223], ["O", 0.9197, 0.5262, 0.7433], ["Ta", 0.4146, 0.9153, 0.7137], ["O", 0.5609, 0.8909, 0.9087], ["O", 0.1732, 0.0557, 0.7983], ["O", 0.5606, 0.0633, 0.6913], ["O", 0.1764, 0.8419, 0.6347], ["O", 0.327, 0.6739, 0.6408], ["O", 0.8313, 0.6813, 0.6398], ["Ta", 0.5635, 0.3712, 0.8067], ["O", 0.0149, 0.0805, 0.9616], ["Ta", 0.3964, 0.7909, 0.9336], ["Ta", 0.7444, 0.0343, 0.8349], ["O", 0.7998, 0.0263, 0.6794], ["O", 0.5094, 0.3789, 0.8468], ["Ta", 0.7869, 0.6021, 0.8948], ["Ta", 0.6786, 0.7163, 0.7813], ["O", 0.0345, 0.9444, 0.8463], ["O", 0.7065, 0.8447, 0.814], ["Ta", 0.9162, 0.3745, 0.8754], ["Ta", 0.9019, 0.6192, 0.7738], ["O", 0.8523, 0.926, 0.7628], ["O", 0.5471, 0.5398, 0.7964], ["O", 0.8803, 0.0665, 0.9133], ["Ta", 0.9974, 0.2149, 0.9403], ["O", 0.1591, 0.8624, 0.9647], ["Ta", 0.8223, 0.6718, 0.6791], ["O", 0.1134, 0.312, 0.6383], ["Ta", 0.8497, 0.8297, 0.839], ["O", 0.8576, 0.7438, 0.803], ["O", 0.9188, 0.8423, 0.7031], ["O", 0.7207, 0.0795, 0.7958], ["Ta", 0.7164, 0.0075, 0.7595], ["O", 0.4616, 0.1916, 0.9053], ["Ta", 0.9512, 0.4923, 0.703], ["O", 0.1668, 0.3654, 0.9643], ["Ta", 0.4994, 0.3074, 0.9391], ["O", 0.0368, 0.5504, 0.9619], ["O", 0.857, 0.144, 0.7382], ["Ta", 0.1728, 0.6288, 0.8259], ["O", 0.2112, 0.2188, 0.8637], ["O", 0.2234, 0.3182, 0.808], ["O", 0.0463, 0.8065, 0.7586], ["Be", 0.987, 0.2456, 0.7214], ["O", 0.1468, 0.5683, 0.6904], ["O", 0.7472, 0.4619, 0.7951], ["O", 0.555, 0.9771, 0.8437], ["O", 0.4004, 0.3801, 0.9079], ["Ta", 0.4169, 0.0117, 0.8291], ["Ta", 0.3906, 0.2621, 0.8759], ["O", 0.6892, 0.859, 0.958], ["O", 0.6198, 0.818, 0.6396], ["Ta", 0.9814, 0.9108, 0.7397], ["O", 0.4564, 0.931, 0.9614], ["O", 0.1551, 0.3313, 0.9142], ["O", 0.8184, 0.2074, 0.8553], ["O", 0.0365, 0.6179, 0.8015], ["Ta", 0.7248, 0.8932, 0.9195], ["O", 0.4405, 0.2685, 0.775], ["O", 0.9289, 0.3372, 0.9119], ["O", 0.3516, 0.6434, 0.9621], ["Ta", 0.6248, 0.9802, 0.6643], ["O", 0.2808, 0.8511, 0.6852], ["O", 0.0576, 0.2086, 0.6971], ["O", 0.3765, 0.6211, 0.9113], ["O", 0.775, 0.5028, 0.6966], ["O", 0.6632, 0.4647, 0.9176], ["Be", 0.7959, 0.2988, 0.6522], ["O", 0.3592, 0.9842, 0.7902], ["O", 0.7735, 0.9243, 0.8632], ["O", 0.863, 0.2192, 0.9633], ["Ta", 0.254, 0.5386, 0.7244], ["O", 0.873, 0.3303, 0.6817], ["Ta", 0.4881, 0.646, 0.6649], ["O", 0.7087, 0.347, 0.6379], ["O", 0.2811, 0.5799, 0.8061], ["O", 0.7651, 0.6572, 0.8569], ["O", 0.5559, 0.2027, 0.8179], ["O", 0.5615, 0.9989, 0.7443], ["Ta", 0.3151, 0.4646, 0.9339], ["O", 0.8773, 0.6818, 0.96], ["O", 0.5279, 0.0092, 0.6348], ["O", 0.3244, 0.727, 0.7329], ["Ta", 0.2984, 0.0857, 0.7665], ["O", 0.0513, 0.4056, 0.7283], ["O", 0.767, 0.6567, 0.7536], ["Ta", 0.0456, 0.7034, 0.9441], ["O", 0.4679, 0.464, 0.9586], ["O", 0.2934, 0.4688, 0.7569], ["Be", 0.2793, 0.453, 0.7895], ["O", 0.6349, 0.3096, 0.9623], ["O", 0.2766, 0.8119, 0.8375], ["Ta", 0.9788, 0.1619, 0.6611], ["O", 0.1449, 0.0815, 0.7429], ["O", 0.594, 0.7932, 0.7603], ["O", 0.8189, 0.1746, 0.6383], ["O", 0.6462, 0.6624, 0.6837], ["O", 0.0338, 0.5463, 0.6361], ["O", 0.5042, 0.8153, 0.6871], ["Ta", 0.1277, 0.1476, 0.8264], ["O", 0.9981, 0.0268, 0.6406], ["O", 0.3631, 0.5293, 0.6945], ["O", 0.9725, 0.6868, 0.9053]]}, "structure_after_r2scan": {"lattice_angstrom": [[9.567, 5.524, 0.0], [-9.567, 5.524, 0.0], [0.0, 0.0, 46.834]], "sites_fractional": [["Ga", 0.999, 0.5018, 0.5984], ["Ga", 0.1639, 0.8318, 0.5971], ["Ga", 0.9974, 0.9991, 0.6011], ["Ga", 0.1597, 0.3338, 0.6004], ["Ga", 0.3306, 0.6653, 0.6001], ["Ga", 0.3327, 0.1673, 0.5927], ["Ga", 0.4958, 0.4996, 0.599], ["Ga", 0.6592, 0.8284, 0.6004], ["Ga", 0.5023, 0.0002, 0.5974], ["Ga", 0.6724, 0.3336, 0.601], ["Ga", 0.8321, 0.6653, 0.6007], ["Ga", 0.8285, 0.1672, 0.5979], ["N", 0.1684, 0.6673, 0.5842], ["N", 0.3334, 0.0007, 0.585], ["N", 0.1643, 0.1668, 0.586], ["N", 0.3276, 0.4973, 0.5859], ["N", 0.4957, 0.8288, 0.5849], ["N", 0.5024, 0.3347, 0.5866], ["N", 0.6652, 0.6655, 0.5863], ["N", 0.8289, 0.9967, 0.5867], ["N", 0.665, 0.1676, 0.5838], ["N", 0.8333, 0.5034, 0.5852], ["N", 0.9968, 0.8346, 0.5861], ["N", 0.996, 0.3332, 0.5847], ["Ga", 0.1673, 0.666, 0.5434], ["Ga", 0.3337, 0.9987, 0.5428], ["Ga", 0.1643, 0.1668, 0.5435], ["Ga", 0.3319, 0.5, 0.5442], ["Ga", 0.4993, 0.8318, 0.5437], ["Ga", 0.5029, 0.3355, 0.5436], ["Ga", 0.6674, 0.6673, 0.5444], ["Ga", 0.8321, 0.9991, 0.5445], ["Ga", 0.6671, 0.1676, 0.5432], ["Ga", 0.8337, 0.5009, 0.5441], ["Ga", 0.9985, 0.8332, 0.5442], ["Ga", 0.9994, 0.3338, 0.5437], ["N", 0.0, 0.5, 0.53], ["N", 0.1667, 0.8333, 0.53], ["N", 0.0, 0.0, 0.53], ["N", 0.1667, 0.3333, 0.53], ["N", 0.3333, 0.6667, 0.53], ["N", 0.3333, 0.1667, 0.53], ["N", 0.5, 0.5, 0.53], ["N", 0.6667, 0.8333, 0.53], ["N", 0.5, 0.0, 0.53], ["N", 0.6667, 0.3333, 0.53], ["N", 0.8333, 0.6667, 0.53], ["N", 0.8333, 0.1667, 0.53], ["Ga", 0.0, 0.5, 0.4882], ["Ga", 0.1667, 0.8333, 0.4882], ["Ga", 0.0, 0.0, 0.4882], ["Ga", 0.1667, 0.3333, 0.4882], ["Ga", 0.3333, 0.6667, 0.4882], ["Ga", 0.3333, 0.1667, 0.4882], ["Ga", 0.5, 0.5, 0.4882], ["Ga", 0.6667, 0.8333, 0.4882], ["Ga", 0.5, 0.0, 0.4882], ["Ga", 0.6667, 0.3333, 0.4882], ["Ga", 0.8333, 0.6667, 0.4882], ["Ga", 0.8333, 0.1667, 0.4882], ["N", 0.1667, 0.6667, 0.4745], ["N", 0.3333, 1.0, 0.4745], ["N", 0.1667, 0.1667, 0.4745], ["N", 0.3333, 0.5, 0.4745], ["N", 0.5, 0.8333, 0.4745], ["N", 0.5, 0.3333, 0.4745], ["N", 0.6667, 0.6667, 0.4745], ["N", 0.8333, 1.0, 0.4745], ["N", 0.6667, 0.1667, 0.4745], ["N", 0.8333, 0.5, 0.4745], ["N", 0.0, 0.8333, 0.4745], ["N", 1.0, 0.3333, 0.4745], ["Ga", 0.1667, 0.6667, 0.4327], ["Ga", 0.3333, 1.0, 0.4327], ["Ga", 0.1667, 0.1667, 0.4327], ["Ga", 0.3333, 0.5, 0.4327], ["Ga", 0.5, 0.8333, 0.4327], ["Ga", 0.5, 0.3333, 0.4327], ["Ga", 0.6667, 0.6667, 0.4327], ["Ga", 0.8333, 1.0, 0.4327], ["Ga", 0.6667, 0.1667, 0.4327], ["Ga", 0.8333, 0.5, 0.4327], ["Ga", 0.0, 0.8333, 0.4327], ["Ga", 1.0, 0.3333, 0.4327], ["N", 0.0, 0.5, 0.4191], ["N", 0.1667, 0.8333, 0.4191], ["N", 0.0, 0.0, 0.4191], ["N", 0.1667, 0.3333, 0.4191], ["N", 0.3333, 0.6667, 0.4191], ["N", 0.3333, 0.1667, 0.4191], ["N", 0.5, 0.5, 0.4191], ["N", 0.6667, 0.8333, 0.4191], ["N", 0.5, 0.0, 0.4191], ["N", 0.6667, 0.3333, 0.4191], ["N", 0.8333, 0.6667, 0.4191], ["N", 0.8333, 0.1667, 0.4191], ["Ga", 0.0, 0.5, 0.3773], ["Ga", 0.1667, 0.8333, 0.3773], ["Ga", 0.0, 0.0, 0.3773], ["Ga", 0.1667, 0.3333, 0.3773], ["Ga", 0.3333, 0.6667, 0.3773], ["Ga", 0.3333, 0.1667, 0.3773], ["Ga", 0.5, 0.5, 0.3773], ["Ga", 0.6667, 0.8333, 0.3773], ["Ga", 0.5, 0.0, 0.3773], ["Ga", 0.6667, 0.3333, 0.3773], ["Ga", 0.8333, 0.6667, 0.3773], ["Ga", 0.8333, 0.1667, 0.3773], ["N", 0.1667, 0.6667, 0.3636], ["N", 0.3333, 1.0, 0.3636], ["N", 0.1667, 0.1667, 0.3636], ["N", 0.3333, 0.5, 0.3636], ["N", 0.5, 0.8333, 0.3636], ["N", 0.5, 0.3333, 0.3636], ["N", 0.6667, 0.6667, 0.3636], ["N", 0.8333, 1.0, 0.3636], ["N", 0.6667, 0.1667, 0.3636], ["N", 0.8333, 0.5, 0.3636], ["N", 0.0, 0.8333, 0.3636], ["N", 1.0, 0.3333, 0.3636], ["H", 0.3333, 1.0, 0.3418], ["H", 0.1667, 0.1667, 0.3418], ["H", 0.3333, 0.5, 0.3418], ["H", 0.5, 0.8333, 0.3418], ["H", 0.6667, 0.6667, 0.3418], ["H", 0.6667, 0.1667, 0.3418], ["H", 0.8333, 0.5, 0.3418], ["H", 0.0, 0.8333, 0.3418], ["H", 1.0, 0.3333, 0.3418], ["Ga", 0.0049, 0.5003, 0.0008], ["Ga", 0.1687, 0.8385, 0.0022], ["Ga", 0.0035, 0.0094, 0.9981], ["Ga", 0.1692, 0.3343, 0.0032], ["Ga", 0.3352, 0.6634, 0.0011], ["Ga", 0.3342, 0.1655, 0.0009], ["Ga", 0.4972, 0.4944, 0.9991], ["Ga", 0.6705, 0.8351, 0.9971], ["Ga", 0.4964, 0.992, 0.9987], ["Ga", 0.667, 0.33, 0.0008], ["Ga", 0.8395, 0.6671, 0.9978], ["Ga", 0.8346, 0.1693, 0.0018], ["N", 0.1712, 0.6699, 0.0143], ["N", 0.3376, 0.0014, 0.0143], ["N", 0.1696, 0.1671, 0.0145], ["N", 0.3375, 0.5, 0.0149], ["N", 0.5044, 0.8301, 0.0133], ["N", 0.5017, 0.3336, 0.0143], ["N", 0.6685, 0.6652, 0.0103], ["N", 0.8329, 0.9997, 0.013], ["N", 0.6626, 0.1605, 0.0133], ["N", 0.8355, 0.4988, 0.0131], ["N", 0.9986, 0.8391, 0.0131], ["N", 0.0024, 0.3356, 0.0154], ["Ga", 0.1675, 0.6671, 0.0557], ["Ga", 0.3346, 0.0006, 0.0556], ["Ga", 0.1667, 0.1658, 0.0557], ["Ga", 0.3345, 0.5003, 0.056], ["Ga", 0.5013, 0.8333, 0.0549], ["Ga", 0.5, 0.3337, 0.0555], ["Ga", 0.667, 0.6667, 0.0539], ["Ga", 0.8332, 0.9993, 0.0548], ["Ga", 0.6653, 0.1653, 0.0552], ["Ga", 0.8336, 0.5002, 0.055], ["Ga", 0.999, 0.8345, 0.0549], ["Ga", 0.0002, 0.3341, 0.0563], ["N", 0.0, 0.5, 0.0691], ["N", 0.1667, 0.8333, 0.0691], ["N", 0.0, 0.0, 0.0691], ["N", 0.1667, 0.3333, 0.0691], ["N", 0.3333, 0.6667, 0.0691], ["N", 0.3333, 0.1667, 0.0691], ["N", 0.5, 0.5, 0.0691], ["N", 0.6667, 0.8333, 0.0691], ["N", 0.5, 0.0, 0.0691], ["N", 0.6667, 0.3333, 0.0691], ["N", 0.8333, 0.6667, 0.0691], ["N", 0.8333, 0.1667, 0.0691], ["Ga", 0.0, 0.5, 0.1109], ["Ga", 0.1667, 0.8333, 0.1109], ["Ga", 0.0, 0.0, 0.1109], ["Ga", 0.1667, 0.3333, 0.1109], ["Ga", 0.3333, 0.6667, 0.1109], ["Ga", 0.3333, 0.1667, 0.1109], ["Ga", 0.5, 0.5, 0.1109], ["Ga", 0.6667, 0.8333, 0.1109], ["Ga", 0.5, 0.0, 0.1109], ["Ga", 0.6667, 0.3333, 0.1109], ["Ga", 0.8333, 0.6667, 0.1109], ["Ga", 0.8333, 0.1667, 0.1109], ["N", 0.1667, 0.6667, 0.1246], ["N", 0.3333, 1.0, 0.1246], ["N", 0.1667, 0.1667, 0.1246], ["N", 0.3333, 0.5, 0.1246], ["N", 0.5, 0.8333, 0.1246], ["N", 0.5, 0.3333, 0.1246], ["N", 0.6667, 0.6667, 0.1246], ["N", 0.8333, 1.0, 0.1246], ["N", 0.6667, 0.1667, 0.1246], ["N", 0.8333, 0.5, 0.1246], ["N", 0.0, 0.8333, 0.1246], ["N", 1.0, 0.3333, 0.1246], ["Ga", 0.1667, 0.6667, 0.1664], ["Ga", 0.3333, 1.0, 0.1664], ["Ga", 0.1667, 0.1667, 0.1664], ["Ga", 0.3333, 0.5, 0.1664], ["Ga", 0.5, 0.8333, 0.1664], ["Ga", 0.5, 0.3333, 0.1664], ["Ga", 0.6667, 0.6667, 0.1664], ["Ga", 0.8333, 1.0, 0.1664], ["Ga", 0.6667, 0.1667, 0.1664], ["Ga", 0.8333, 0.5, 0.1664], ["Ga", 0.0, 0.8333, 0.1664], ["Ga", 1.0, 0.3333, 0.1664], ["N", 0.0, 0.5, 0.18], ["N", 0.1667, 0.8333, 0.18], ["N", 0.0, 0.0, 0.18], ["N", 0.1667, 0.3333, 0.18], ["N", 0.3333, 0.6667, 0.18], ["N", 0.3333, 0.1667, 0.18], ["N", 0.5, 0.5, 0.18], ["N", 0.6667, 0.8333, 0.18], ["N", 0.5, 0.0, 0.18], ["N", 0.6667, 0.3333, 0.18], ["N", 0.8333, 0.6667, 0.18], ["N", 0.8333, 0.1667, 0.18], ["Ga", 0.0, 0.5, 0.2218], ["Ga", 0.1667, 0.8333, 0.2218], ["Ga", 0.0, 0.0, 0.2218], ["Ga", 0.1667, 0.3333, 0.2218], ["Ga", 0.3333, 0.6667, 0.2218], ["Ga", 0.3333, 0.1667, 0.2218], ["Ga", 0.5, 0.5, 0.2218], ["Ga", 0.6667, 0.8333, 0.2218], ["Ga", 0.5, 0.0, 0.2218], ["Ga", 0.6667, 0.3333, 0.2218], ["Ga", 0.8333, 0.6667, 0.2218], ["Ga", 0.8333, 0.1667, 0.2218], ["N", 0.1667, 0.6667, 0.2355], ["N", 0.3333, 1.0, 0.2355], ["N", 0.1667, 0.1667, 0.2355], ["N", 0.3333, 0.5, 0.2355], ["N", 0.5, 0.8333, 0.2355], ["N", 0.5, 0.3333, 0.2355], ["N", 0.6667, 0.6667, 0.2355], ["N", 0.8333, 1.0, 0.2355], ["N", 0.6667, 0.1667, 0.2355], ["N", 0.8333, 0.5, 0.2355], ["N", 0.0, 0.8333, 0.2355], ["N", 1.0, 0.3333, 0.2355], ["H", 0.3333, 1.0, 0.2573], ["H", 0.1667, 0.1667, 0.2573], ["H", 0.3333, 0.5, 0.2573], ["H", 0.5, 0.8333, 0.2573], ["H", 0.6667, 0.6667, 0.2573], ["H", 0.6667, 0.1667, 0.2573], ["H", 0.8333, 0.5, 0.2573], ["H", 0.0, 0.8333, 0.2573], ["H", 1.0, 0.3333, 0.2573], ["O", 0.7737, 0.4224, 0.8734], ["O", 0.0642, 0.4774, 0.8592], ["O", 0.0048, 0.6549, 0.6836], ["O", 0.2347, 0.7521, 0.9203], ["O", 0.4741, 0.5081, 0.6375], ["O", 0.7755, 0.7493, 0.9091], ["O", 0.3424, 0.1685, 0.9618], ["Ta", 0.1692, 0.6832, 0.6578], ["O", 0.3297, 0.9881, 0.7342], ["O", 0.3372, 0.0614, 0.8582], ["O", 0.9221, 0.0379, 0.824], ["O", 0.904, 0.4998, 0.7448], ["Ta", 0.4133, 0.8956, 0.7141], ["O", 0.5665, 0.8929, 0.9082], ["O", 0.1907, 0.0245, 0.8054], ["O", 0.5556, 0.0464, 0.6916], ["O", 0.1739, 0.8243, 0.6354], ["O", 0.3254, 0.6612, 0.6412], ["O", 0.8329, 0.672, 0.6401], ["Ta", 0.5421, 0.3415, 0.8065], ["O", 0.0111, 0.077, 0.9613], ["Ta", 0.4049, 0.7888, 0.9333], ["Ta", 0.7256, 0.0057, 0.836], ["O", 0.8016, 0.0174, 0.6786], ["O", 0.4846, 0.3513, 0.8462], ["Ta", 0.7803, 0.5864, 0.8958], ["Ta", 0.6653, 0.6939, 0.7832], ["O", 0.0223, 0.9075, 0.8503], ["O", 0.6803, 0.8107, 0.8161], ["Ta", 0.8882, 0.348, 0.8763], ["Ta", 0.8892, 0.5889, 0.7762], ["O", 0.8441, 0.9053, 0.7668], ["O", 0.5314, 0.5122, 0.7954], ["O", 0.8841, 0.0615, 0.9133], ["Ta", 0.9939, 0.2148, 0.9404], ["O", 0.1591, 0.8474, 0.9635], ["Ta", 0.8217, 0.6564, 0.6795], ["O", 0.1167, 0.3054, 0.6382], ["Ta", 0.8385, 0.8095, 0.8407], ["O", 0.8423, 0.7169, 0.8052], ["O", 0.9141, 0.8198, 0.7055], ["O", 0.7216, 0.0611, 0.7968], ["Ta", 0.7146, 0.9884, 0.7603], ["O", 0.4672, 0.1855, 0.9059], ["Ta", 0.9443, 0.4731, 0.7042], ["O", 0.1679, 0.3524, 0.9643], ["Ta", 0.4926, 0.2955, 0.9398], ["O", 0.0405, 0.5361, 0.9619], ["O", 0.8558, 0.1206, 0.7384], ["Ta", 0.1558, 0.5963, 0.8281], ["O", 0.1938, 0.1895, 0.8651], ["O", 0.1918, 0.2718, 0.8074], ["O", 0.0419, 0.7765, 0.7625], ["Be", 0.9829, 0.2282, 0.7216], ["O", 0.1414, 0.5477, 0.6911], ["O", 0.7282, 0.4324, 0.7953], ["O", 0.5364, 0.9509, 0.8428], ["O", 0.371, 0.3464, 0.9096], ["Ta", 0.393, 0.9806, 0.8296], ["Ta", 0.3778, 0.2365, 0.8767], ["O", 0.6865, 0.8516, 0.9564], ["O", 0.6182, 0.8066, 0.6398], ["Ta", 0.9602, 0.8681, 0.7437], ["O", 0.4579, 0.9273, 0.9613], ["O", 0.1438, 0.3528, 0.9139], ["O", 0.8093, 0.1816, 0.8545], ["O", 0.0172, 0.5804, 0.8036], ["Ta", 0.7297, 0.8874, 0.9176], ["O", 0.4233, 0.2358, 0.7745], ["O", 0.8969, 0.3078, 0.9126], ["O", 0.3488, 0.6372, 0.9618], ["Ta", 0.6245, 0.9683, 0.6645], ["O", 0.2777, 0.8297, 0.6859], ["O", 0.0597, 0.202, 0.6969], ["O", 0.4022, 0.6231, 0.9122], ["O", 0.7701, 0.4862, 0.6969], ["O", 0.6397, 0.465, 0.9179], ["Be", 0.7981, 0.2913, 0.6516], ["O", 0.3575, 0.9482, 0.7896], ["O", 0.7525, 0.8981, 0.8658], ["O", 0.8615, 0.216, 0.964], ["Ta", 0.2471, 0.5172, 0.7245], ["O", 0.869, 0.3149, 0.6819], ["Ta", 0.4874, 0.6323, 0.6654], ["O", 0.709, 0.3389, 0.638], ["O", 0.2555, 0.534, 0.8091], ["O", 0.747, 0.6362, 0.8586], ["O", 0.5319, 0.1739, 0.8185], ["O", 0.5604, 0.9803, 0.7446], ["Ta", 0.3137, 0.4603, 0.9336], ["O", 0.8811, 0.666, 0.9596], ["O", 0.5298, 0.0004, 0.635], ["O", 0.3219, 0.7056, 0.7331], ["Ta", 0.2867, 0.0487, 0.7679], ["O", 0.0404, 0.3867, 0.7292], ["O", 0.7721, 0.6512, 0.7547], ["Ta", 0.0477, 0.6855, 0.9432], ["O", 0.4591, 0.4502, 0.9593], ["O", 0.2741, 0.4419, 0.7578], ["Be", 0.2505, 0.4125, 0.7902], ["O", 0.6361, 0.3102, 0.9623], ["O", 0.2587, 0.7822, 0.8383], ["Ta", 0.9818, 0.1555, 0.6607], ["O", 0.1249, 0.0401, 0.7484], ["O", 0.5899, 0.7734, 0.7602], ["O", 0.8236, 0.1704, 0.6378], ["O", 0.6463, 0.6494, 0.6838], ["O", 0.0298, 0.5281, 0.6365], ["O", 0.5065, 0.8022, 0.6876], ["Ta", 0.1148, 0.1085, 0.8288], ["O", 0.0002, 0.0197, 0.6403], ["O", 0.3642, 0.5154, 0.6952], ["O", 0.9655, 0.6411, 0.9048]]}, "definitions": "The barrier for holes is the channel's valence edge less the insulator's, and that for electrons is the insulator's conduction edge less the channel's. By our own rule, the glass's valence edge passes over one filled level for every 20 anions, which in oxides usually puts it 0.2 to 0.7 eV under the highest, and with nitrogen can put it further. Its conduction edge passes over up to as many empty levels that are spread over fewer than ten atoms.", "run_times": ["r²SCAN and HSE06 on the channel's crystal (4 atoms): 11 s on 16 vCPUs (Intel Xeon).", "melt, quench and vibrations of the glass with PET-MAD, 6 runs (97 atoms): 1,395 to 1,918 s each on 4 vCPUs (AMD EPYC).", "r²SCAN relaxation of the glass in the DFT code, 6 runs (97 atoms): 263 to 558 s each on 16 vCPUs (AMD EPYC, Intel Xeon).", "levels of the glass in the DFT code, once with HSE06 and twice with dielectric-dependent PBE0, 6 runs (97 atoms): 185 to 330 s each on 16 vCPUs (AMD EPYC).", "melt and quench of the insulator on the channel with PET-MAD, 10 runs (281 atoms): 1,075 to 1,841 s each on 16 vCPUs (AMD EPYC).", "r²SCAN relaxation of the stack in the DFT code, 10 runs (371 atoms): 356 to 1,646 s each on 16 vCPUs (Intel Xeon)."]}